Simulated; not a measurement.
{"formula": "Ga2GeV12S24", "space_group": "Imm2", "property": "relaxed structure and formation energy", "method": {"name": "r²SCAN", "program": "dft", "known_error": "On compounds other than oxides and halides in our tests, it missed measured formation enthalpies by 0.06 eV per atom and volumes by 1.6% on average. Its competing phases and elements may have used any of our builds. Put on one zero, their energies agreed within 0.13 meV per atom in nine of ten, but about one magnetic run in fifty ended in another state."}, "notes": ["A learned potential took the relaxation's first steps, and DFT finished it. No distortion of lower symmetry was looked for, except any that an order of spins or orbitals brings, so the crystal may be unstable against one.", "The hull is built from a list of measured and predicted phases of these elements, in the same method. Most of those were relaxed by a learned potential and then loosely by DFT, which in a few left the potential's cell as it was.", "In our tests the cohesive energies of 22 transition metals missed by 0.4 eV per atom on average, and a compound carries its elements' errors in proportion.", "A label such as V1 counts that element's sites, in the structure's order.", "Our list of phases has no other structure of this formula, so none was compared.", "The relaxed crystal is itself among the listed phases, one from the Materials Project.", "r²SCAN can choose the wrong magnetic order, or give one to a crystal that really has none."], "caution": "Some of these results are doubtful; see the notes after them.", "values": {"formation_energy_eV_per_atom": -1.104, "energy_above_hull_meV_per_atom": 2, "cohesive_energy_eV_per_atom": 4.6, "band_gap_eV": 0.12, "density_g_per_cm3": 3.83, "volume_Å3_per_atom": 17.72, "magnetic_order": "ferrimagnetic", "kind_of_order_is_decided_in_this_method": false, "net_moment_μB_per_formula_unit": 10.0, "dimensions_of_bonding": 3, "is_polar": true, "nearest_neighbours_Å": {"Ge–S": 2.25, "V–S": 2.28, "Ga–S": 2.29}, "neighbours": {"Ga": "4 S (3 at 2.29 and 1 at 2.30 Å) [GaS₄ tetrahedron]", "Ge": "4 S (2 at 2.25 and 2 at 2.26 Å) [GeS₄ tetrahedron]", "V1, V2, V3, V4 and V5": "6 S at 2.28 to 2.58 Å and 3 V at 2.87 to 3.02 Å [VS₆ octahedron, uneven bonds, angles 75 to 102°]", "S1, S3, S6, S7 and S10": "3 V at 2.28 to 2.34 Å", "S2 and S4": "1 Ge at 2.25 to 2.26 Å and 3 V at 2.54 to 2.58 Å", "S5, S8 and S9": "1 Ga at 2.29 to 2.30 Å and 3 V at 2.53 to 2.55 Å"}, "lowest_mixture_of_other_formulas": [{"formula": "GaV4S8", "space_group": "F-43m", "share_of_atoms": 0.667, "formation_energy_eV_per_atom": -1.136, "structure_is_from": "the Materials Project"}, {"formula": "V5S8", "space_group": "C2/m", "share_of_atoms": 0.167, "formation_energy_eV_per_atom": -1.2, "structure_is_from": "the Materials Project"}, {"formula": "V3S4", "space_group": "C2/m", "share_of_atoms": 0.09, "formation_energy_eV_per_atom": -1.304, "structure_is_from": "the Materials Project"}, {"formula": "GeS2", "space_group": "P2_1/c", "share_of_atoms": 0.077, "formation_energy_eV_per_atom": -0.402, "structure_is_from": "the Materials Project"}], "energy_above_that_mixture_meV_per_atom": 2}, "structure": {"cell": {"a": 6.88, "b": 20.606, "c": 9.751}, "sites": [["Ga", "4d", 0, 0.3342, -0.0002], ["Ge", "2a", 0, 0, 0.0006], ["V", "4c", 0.2149, 0, 0.6123], ["V", "4d", 0, 0.0716, 0.3893], ["V", "4d", 0, 0.262, 0.3933], ["V", "4d", 0, 0.4014, 0.3974], ["V", "8e", 0.2105, 0.3322, 0.6057], ["S", "4c", 0.253, 0, 0.3739], ["S", "4c", 0.2718, 0, 0.8709], ["S", "4d", 0, 0.0843, 0.6279], ["S", "4d", 0, 0.0901, 0.1314], ["S", "4d", 0, 0.2428, 0.1346], ["S", "4d", 0, 0.2463, 0.6266], ["S", "4d", 0, 0.4182, 0.6294], ["S", "4d", 0, 0.4228, 0.1412], ["S", "8e", 0.2304, 0.1675, 0.3621], ["S", "8e", 0.2434, 0.1671, 0.8711]], "relaxed_in": "r²SCAN", "before_relaxation": {"source": "a calculated one from the Materials Project", "space_group": "Imm2", "cell": {"a": 6.869, "b": 20.599, "c": 9.707}, "sites": [["Ga", "4d", 0, 0.3333, 0], ["Ge", "2a", 0, 0, 0.0005], ["V", "4c", 0.2102, 0, 0.6045], ["V", "4d", 0, 0.0701, 0.3958], ["V", "4d", 0, 0.2631, 0.3946], ["V", "4d", 0, 0.4027, 0.3953], ["V", "8e", 0.2095, 0.3332, 0.6054], ["S", "4c", 0.2588, 0, 0.371], ["S", "4c", 0.2722, 0, 0.8643], ["S", "4d", 0, 0.0863, 0.6294], ["S", "4d", 0, 0.0905, 0.1361], ["S", "4d", 0, 0.242, 0.1369], ["S", "4d", 0, 0.247, 0.6291], ["S", "4d", 0, 0.4195, 0.6294], ["S", "4d", 0, 0.4247, 0.1376], ["S", "8e", 0.2262, 0.1665, 0.3631], ["S", "8e", 0.2412, 0.1668, 0.8711]]}}, "notes_on_the_results": {"notes": ["Through its 4 S, Ga shares corners with 12 V. Through its 4 S, Ge shares corners with 12 V. Through their 6 S, V1, V2 and V5 each share edges with 6 V, and corners with 2 Ga and 1 Ge. Through its 6 S, V3 shares edges with 6 V, and corners with 3 Ga. Through its 6 S, V4 shares edges with 6 V, and corners with 1 Ga and 2 Ge.", "The formation energy is relative to α-Ga, diamond Ge, bcc V and orthorhombic S₈.", "The magnetic order is undecided, since the lowest states are too close to rank with confidence.", "Against the structure on which the magnetic orders were first compared, the lowest one's relaxation shifts atoms by up to 0.07 Å.", "Whether the band gap is direct is left open, since the calculated cell is nearly 3 copies of a smaller one, whose bands it folds together.", "Calculated moments can open a gap as narrow as this crystal's in one that is really a metal, as r²SCAN's do in TaSe₂, though a real gap may also be wider."]}, "run_times": {"relaxation_and_ground_state": ["The learned potential PET-OMat, first guess at the structure, which DFT may not use (39 atoms): 10 s on 4 vCPUs (AMD EPYC).", "r²SCAN single point, 89 runs: from 13 s (39 atoms, 48 k-points, light settings) to 5.5 min (39 atoms, 144 k-points, spin-polarised) on 16 vCPUs, summing to 1.8 h.", "r²SCAN relaxation, 12 runs (spin-polarised): from 77 s (39 atoms, 64 k-points, 5 steps) to 4.5 min (39 atoms, 64 k-points, 8 steps) on 16 vCPUs (AMD EPYC), summing to 34 min.", "r²SCAN single point with band energies, 3 runs (39 atoms, 144 k-points, spin-polarised): from 1.8 min (bands at 15 k-points) to 2.1 min (bands at 50 k-points) on 16 vCPUs (AMD EPYC), summing to 5.8 min.", "Together these used 40 vCPU-hours."]}}